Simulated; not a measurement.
{"series": "the step H in the O vacancy + H on a nearby anion → the vacancy + H₂, in a cell of charge +2, at the O vacancy of amorphous HfO₂ in a stack of amorphous HfO₂ on amorphous InGa₃Zn₂O₈, by its depth at interface 2, amorphous InGa₃Zn₂O₈ over amorphous HfO₂", "what_changes": "its depth, and with it the local bonds and strain, which differ from site to site", "about": "These values are gathered from the members' own records, and the series may have further members that aren't given here. A pair of members is compared in the methods that have both. The methods disagree on it if two put it in opposite orders, each by more than any stated margin, and it's otherwise too close to tell if one is within that margin. Signs are counted likewise. A percentage is null where the mean size is within the margin. Agreement between methods doesn't show that they're right.", "quantities": [{"quantity": "the barrier from the start, in eV", "methods_and_checks": ["Plane-wave PAW DFT, with waves that fade out about a cutoff of 510 eV and end at 561, the one k-point (¼, ¼, ¼) and 0.01 eV of Gaussian smearing. A learned potential proposed each route, and r²SCAN and HSE06 each relaxed its ends and its elastic band, unless a member's note says otherwise. The other hybrids are single points on HSE06's path, and the other functionals on r²SCAN's. Each member has its own lowest route, so the partner atoms can differ, as well as what the series changes. A route has a start and an end. Each is this route's own local minimum, with the reactants or the products side by side, and their lowest form can lie well under it. Against 10 measured activation energies of H₂'s reaction with dangling bonds and of the H's loss, with zero-point terms, HSE06 was 0.35 eV off on average (16% of their size). That missed our marks, but beat predicting no change between like cases. The others' mean misses were: HISS 0.36 eV (17%), r²SCAN 0.39 eV (18%). At the Si and Ge of a channel, its barriers counted from H₂ in the gas were on average 0.33 eV too low (21%), and its energies to free an H atom 0.48 eV too high (18%). Some of the measured barriers count from H₂ dissolved in the oxide, which could move that first error by 0.1 eV (6%) either way. Those are all in Si, SiGe, SiC or SiO₂, and no other material's, passivant's or step's energy was checked."], "members": [{"member": "at a depth of 0.1 Å (O125, which was bonded to two Hf, one In and one Zn)", "note": "In HSE06 the program warned that an end may lie above its minimum, which would make the barrier from it too low. In HSE06 the end lies under 0.03 eV below the top, and so is hardly a minimum. In r²SCAN another route's start, with the reactants placed otherwise, lies 0.42 eV under this one's, so the barrier from there is that much higher. An H lies between its bonds at only one of HSE06's and r²SCAN's tops. So r²SCAN's zero-point terms may not suit the hybrids' barriers, and neither the hybrids' rates nor an isotope ratio is given.", "HSE06": 0.5, "HISS": 0.47, "r²SCAN": 0.67}, {"member": "at a depth of 0.9 Å (O204, which was bonded to two Hf and one Zn)", "note": "The two paths differ in whether O106–Hf162 changes, so some of the functionals' spread may come from that.", "HSE06": 1.7, "HISS": 2.01, "r²SCAN": 1.48}, {"member": "at a depth of 2.0 Å (O111, which was bonded to three Hf)", "note": "In r²SCAN another route's start, with the reactants placed otherwise, lies 0.06 eV under this one's, so the barrier from there is that much higher.", "HSE06": 0.97, "HISS": 1.04, "r²SCAN": 0.88}, {"member": "at a depth of 5.5 Å (O194, which was bonded to four Hf)", "note": "The two paths differ in whether Hf158–H262 changes, so some of the functionals' spread may come from that.", "HSE06": 1.79, "HISS": 1.92, "r²SCAN": 1.66}], "agreement": {"margin": 0.05, "all methods": {"on_each_member's_sign": {"agree": 4, "disagree": 0}, "on_each_pair's_order": {"agree": 5, "disagree": 1}}, "HISS against HSE06": {"on_each_member's_sign": {"agree": 4, "disagree": 0}, "on_each_pair's_order": {"agree": 5, "disagree": 1}, "mean_difference": 0.12, "mean_absolute_difference_as_percent_of_the_mean_size": 10.9, "mean_absolute_difference_in_changes_between_members_as_percent_of_their_mean_size": 23.5}, "r²SCAN against HSE06": {"on_each_member's_sign": {"agree": 4, "disagree": 0}, "on_each_pair's_order": {"agree": 6, "disagree": 0}, "mean_difference": -0.0675, "mean_absolute_difference_as_percent_of_the_mean_size": 12.3, "mean_absolute_difference_in_changes_between_members_as_percent_of_their_mean_size": 26.3}}}, {"quantity": "the reverse barrier, in eV", "methods_and_checks": ["Plane-wave PAW DFT, with waves that fade out about a cutoff of 510 eV and end at 561, the one k-point (¼, ¼, ¼) and 0.01 eV of Gaussian smearing. A learned potential proposed each route, and r²SCAN and HSE06 each relaxed its ends and its elastic band, unless a member's note says otherwise. The other hybrids are single points on HSE06's path, and the other functionals on r²SCAN's. Each member has its own lowest route, so the partner atoms can differ, as well as what the series changes. A route has a start and an end. Each is this route's own local minimum, with the reactants or the products side by side, and their lowest form can lie well under it. Against 10 measured activation energies of H₂'s reaction with dangling bonds and of the H's loss, with zero-point terms, HSE06 was 0.35 eV off on average (16% of their size). That missed our marks, but beat predicting no change between like cases. The others' mean misses were: HISS 0.36 eV (17%), r²SCAN 0.39 eV (18%). At the Si and Ge of a channel, its barriers counted from H₂ in the gas were on average 0.33 eV too low (21%), and its energies to free an H atom 0.48 eV too high (18%). Some of the measured barriers count from H₂ dissolved in the oxide, which could move that first error by 0.1 eV (6%) either way. Those are all in Si, SiGe, SiC or SiO₂, and no other material's, passivant's or step's energy was checked."], "members": [{"member": "at a depth of 0.1 Å (O125, which was bonded to two Hf, one In and one Zn)", "note": "In HSE06 the program warned that an end may lie above its minimum, which would make the barrier from it too low. In HSE06 the end lies under 0.03 eV below the top, and so is hardly a minimum. In r²SCAN another route's start, with the reactants placed otherwise, lies 0.42 eV under this one's, so the barrier from there is that much higher. An H lies between its bonds at only one of HSE06's and r²SCAN's tops. So r²SCAN's zero-point terms may not suit the hybrids' barriers, and neither the hybrids' rates nor an isotope ratio is given.", "HSE06": 0.01, "HISS": 0.01, "r²SCAN": 0.22}, {"member": "at a depth of 0.9 Å (O204, which was bonded to two Hf and one Zn)", "note": "The two paths differ in whether O106–Hf162 changes, so some of the functionals' spread may come from that.", "HSE06": 0.35, "HISS": 0.37, "r²SCAN": 0.38}, {"member": "at a depth of 2.0 Å (O111, which was bonded to three Hf)", "note": "In r²SCAN another route's start, with the reactants placed otherwise, lies 0.06 eV under this one's, so the barrier from there is that much higher.", "HSE06": 0.09, "HISS": 0.13, "r²SCAN": 0.1}, {"member": "at a depth of 5.5 Å (O194, which was bonded to four Hf)", "note": "The two paths differ in whether Hf158–H262 changes, so some of the functionals' spread may come from that.", "HSE06": 0.06, "HISS": 0.09, "r²SCAN": 0.06}], "agreement": {"margin": 0.05, "all methods": {"on_each_member's_sign": {"agree": 3, "disagree": 0, "too_close_to_tell": 1}, "on_each_pair's_order": {"agree": 3, "disagree": 2, "too_close_to_tell": 1}}, "HISS against HSE06": {"on_each_member's_sign": {"agree": 3, "disagree": 0, "too_close_to_tell": 1}, "on_each_pair's_order": {"agree": 4, "disagree": 0, "too_close_to_tell": 2}, "mean_difference": 0.0225, "mean_absolute_difference_as_percent_of_the_mean_size": 17.6, "mean_absolute_difference_in_changes_between_members_as_percent_of_their_mean_size": 12.4}, "r²SCAN against HSE06": {"on_each_member's_sign": {"agree": 3, "disagree": 0, "too_close_to_tell": 1}, "on_each_pair's_order": {"agree": 3, "disagree": 1, "too_close_to_tell": 2}, "mean_difference": 0.0625, "mean_absolute_difference_as_percent_of_the_mean_size": 49.0, "mean_absolute_difference_in_changes_between_members_as_percent_of_their_mean_size": 61.9}}}, {"quantity": "the reaction energy, in eV", "methods_and_checks": ["Plane-wave PAW DFT, with waves that fade out about a cutoff of 510 eV and end at 561, the one k-point (¼, ¼, ¼) and 0.01 eV of Gaussian smearing. A learned potential proposed each route, and r²SCAN and HSE06 each relaxed its ends and its elastic band, unless a member's note says otherwise. The other hybrids are single points on HSE06's path, and the other functionals on r²SCAN's. Each member has its own lowest route, so the partner atoms can differ, as well as what the series changes. A route has a start and an end. Each is this route's own local minimum, with the reactants or the products side by side, and their lowest form can lie well under it. Against 10 measured activation energies of H₂'s reaction with dangling bonds and of the H's loss, with zero-point terms, HSE06 was 0.35 eV off on average (16% of their size). That missed our marks, but beat predicting no change between like cases. The others' mean misses were: HISS 0.36 eV (17%), r²SCAN 0.39 eV (18%). At the Si and Ge of a channel, its barriers counted from H₂ in the gas were on average 0.33 eV too low (21%), and its energies to free an H atom 0.48 eV too high (18%). Some of the measured barriers count from H₂ dissolved in the oxide, which could move that first error by 0.1 eV (6%) either way. Those are all in Si, SiGe, SiC or SiO₂, and no other material's, passivant's or step's energy was checked."], "members": [{"member": "at a depth of 0.1 Å (O125, which was bonded to two Hf, one In and one Zn)", "note": "In HSE06 the program warned that an end may lie above its minimum, which would make the barrier from it too low. In HSE06 the end lies under 0.03 eV below the top, and so is hardly a minimum. In r²SCAN another route's start, with the reactants placed otherwise, lies 0.42 eV under this one's, so the barrier from there is that much higher. An H lies between its bonds at only one of HSE06's and r²SCAN's tops. So r²SCAN's zero-point terms may not suit the hybrids' barriers, and neither the hybrids' rates nor an isotope ratio is given.", "HSE06": 0.49, "HISS": 0.47, "r²SCAN": 0.45}, {"member": "at a depth of 0.9 Å (O204, which was bonded to two Hf and one Zn)", "note": "The two paths differ in whether O106–Hf162 changes, so some of the functionals' spread may come from that.", "HSE06": 1.35, "HISS": 1.64, "r²SCAN": 1.1}, {"member": "at a depth of 2.0 Å (O111, which was bonded to three Hf)", "note": "In r²SCAN another route's start, with the reactants placed otherwise, lies 0.06 eV under this one's, so the barrier from there is that much higher.", "HSE06": 0.88, "HISS": 0.91, "r²SCAN": 0.78}, {"member": "at a depth of 5.5 Å (O194, which was bonded to four Hf)", "note": "The two paths differ in whether Hf158–H262 changes, so some of the functionals' spread may come from that.", "HSE06": 1.73, "HISS": 1.83, "r²SCAN": 1.6}], "agreement": {"margin": 0.05, "all methods": {"on_each_member's_sign": {"agree": 4, "disagree": 0}, "on_each_pair's_order": {"agree": 6, "disagree": 0}}, "HISS against HSE06": {"on_each_member's_sign": {"agree": 4, "disagree": 0}, "on_each_pair's_order": {"agree": 6, "disagree": 0}, "mean_difference": 0.1, "mean_absolute_difference_as_percent_of_the_mean_size": 9.9, "mean_absolute_difference_in_changes_between_members_as_percent_of_their_mean_size": 23.9}, "r²SCAN against HSE06": {"on_each_member's_sign": {"agree": 4, "disagree": 0}, "on_each_pair's_order": {"agree": 6, "disagree": 0}, "mean_difference": -0.13, "mean_absolute_difference_as_percent_of_the_mean_size": 11.7, "mean_absolute_difference_in_changes_between_members_as_percent_of_their_mean_size": 15.8}}}]}